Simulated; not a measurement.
{"subject": "A step of wet etching: the Ge–Ge bond of GeH₂(GeH₃)–GeH₃, attacked in water by H₂O₂ with HCl, as an oxidant, with 3 further water molecules", "context": "The cluster is a free molecule that stands for one site of germanium, with no lattice to hold it. The etchant is met in the SC-2 clean. Clusters and etchants are crossed systematically, so this needn't be a workable etch, and one step's rate isn't a film's etch rate.", "cluster_smiles": "[GeH3][GeH2:1][GeH3:2]", "etchant_smiles": "[OH:3][OH:4].Cl", "numbered_atoms": "1 is the centre, 2 leaves it, and 3 or an atom like it attacks, and parts from 4. Protons on N, O, S and halogens are free to move, so the names are of the starting forms.", "total_charge": 0, "method": {"search": "A learned potential (OrbMol-v2), with a correction for the solvent that we fitted to DFT, searched at random for the complexes, intermediates and saddles, with protons passing directly or by way of the other molecules. It kept only paths on which the named etchant breaks the named bond, though a water may bind the centre too, and which leave the cluster's other bonds whole. So an attack by another of the molecules, on another bond or on a capping group may be faster. Most of that search ran on a quicker network that we taught to copy the potential, which then refined the lowest. All structures are closed shells, so no path by way of radicals, or of the solid's own electrons and holes, was searched.", "structures_and_vibrations": "B3LYP-D4 in PySCF, in a C-PCM continuum of water with SMD's radii (but at least 2 Å for metals), then converged the lowest candidates, followed each saddle downhill to both its ends by relaxations in short steps, and gave the vibrations, by differences of its forces. Its basis is def2-SVP on H to F, and def2-TZVP on heavier atoms without the main groups' f functions, with diffuse functions on N, chalcogens and halogens. Every structure, vibration and energy here is from DFT or beyond. ", "energies": "Final energies are single points by PySCF, in the def2-TZVPD basis with density fitting, in SMD's continuum of water at 25 °C, with SMD18's radii for Br and I and at least 2 Å for each metal. Elements past Kr have def2's scalar-relativistic core potentials, and there is no other relativity, no spin–orbit coupling and no counterpoise correction. The second continuum is C-PCM, with 1.2 times the van der Waals radii (1.32 Å for H, and at least 2.4 Å for metals) and no surface tensions. The values in a vacuum are on the same structures. There most ions with two or more negative charges don't bind their last electrons, which only the basis holds in. CCSD(T) is a composite estimate of its basis limit in a vacuum, with ωB97M-V's solvation energy added: Hartree–Fock in quadruple zeta, MP2's correlation extrapolated from triple and quadruple zeta (both by PySCF), and Psi4's DLPNO-CCSD(T) less its local MP2 in triple zeta, with its normal cut-offs, but for a tight one on pairs and looser ones on triples. The bases are jun-cc-pV(n+d)Z for H, B to F and Al to Cl, cc-pwCVnZ for the d block, and aug-cc-pwCVnZ less its highest diffuse shell for the heavier p block, with core potentials from Cu on. The d block's outer cores and the heavier p block's d shells are correlated, and other cores are frozen. On 14 small reactions of ours, the local approximation was 0.014 eV (0.6% of their mean size) from canonical CCSD(T) on average, and at most 0.04 eV (3%), and bound every complex a little too weakly.", "charges_and_bond_orders": "Charges, Wiberg's bond orders (both in intrinsic atomic orbitals) and frontier levels are ωB97M-V's in SMD. Atoms are numbered by their lines in that point's own structure, and angles are in degrees.", "free_energies": "A free energy adds to each method's energy the zero-point and thermal terms of a rigid rotor and harmonic oscillator, with Grimme's free-rotor entropy for soft modes, at 1 mol/L. Each state is the lowest arrangement that was found for it, with no symmetry number or entropy of conformers, so values are for one bond. Changes of conformer and of hydrogen bonds, the moves of protons away from an intermediate's centre or within the reactants' and products' complexes, and a metal's uptake of water are all taken to be fast.", "barriers_and_rates": "The barrier is the largest rise in free energy along the path, from the separate reactants, their complex, or any intermediate that is reached before that rise's top. B3LYP-D4, with estimated thermal terms, judges which minima off the path are so reached. But where such a minimum seemed deep enough to raise the barrier, and its way in lay within about 30 kJ/mol of that top, ωB97M-V at 25 °C settles it for all methods. Every method's barrier is along the path that is lowest by ωB97M-V, which needn't be its own lowest. Rates are Eyring's, with no tunnelling or recrossing. The continuum is that of pure water at 25 °C at every temperature, which is a rough stand-in for a hot or concentrated bath, and its own entropy is counted in the energy. Bringing molecules together costs a gas's entropy here, so a barrier from the separate reactants probably grows too fast with temperature, by roughly 15 kJ/mol in 100 K, and these rates give no reliable activation energy."}, "known_errors": "These calculations missed their check against measurements, in every method. On 31 measured rates of molecules in water, ωB97M-V's barriers are 13 kJ/mol (17%) off on average, which is over a hundredfold in rate. It orders 49 of 53 clearly different pairs of molecules' rates rightly, but its differences are about as far off as the measured ones are large. Against 19 etch rates of Si, Ge and their compounds, each taken as one site's barrier, it's 27 kJ/mol (30%) off, and orders only 16 of 21 clear pairs rightly, so it doesn't predict selectivities. Its 22 activation energies are 30 kJ/mol (51%) too low on average. No molecule tested an oxidation, fluoride's attack on Si, or any bond of Si or Ge but Si–O, and nothing tested HfO₂, ZrO₂, a low-k film or any III–V compound but AlN. For bonds of Ge, ωB97M-V rightly makes SiGe slower than Si in TMAH, but with a barrier 40 kJ/mol (46%) too high. That of Ge in H₂O₂ is 57 (83%) too high, which wrongly makes it slower than Si there, though it really etches far faster. In our oxidations by peroxides, ωB97M-V is on average 14 kJ/mol (about 12% of the barrier) above CCSD(T) at 100 highest saddles whose O–O is over 1.7 Å, by up to 49, but on average level with it at 292 shorter ones. So a barrier with a long O–O is probably too high, and its choice between two mechanisms with unlike O–O lengths is unreliable. The products' complex is the lowest oxidised form that was found, which may lie further steps beyond the last saddle. In our own tests, three new searches in place of the one, with an earlier and less thorough way of following them up, moved 102 barriers by 4 kJ/mol (6%) on average, 13 of them by over 10, and by at most 26. Converging and vibrating the structures again in a triple-zeta basis on every atom moved 21 smaller cases' barriers by 1.2 kJ/mol (1.4%) on average, and by at most 4. The forces leave out the grid's response. Adding it, on a finer grid, moved 34 structures' free energies by 0.3 kJ/mol on average (0.4% of a typical barrier), and by at most 3.", "separate_reactants": {"about": "The zero of every level is the cluster alone at 1 mol/L, and the etchant together with its waters at 1 mol/L, each in the continuum. That leaves out the coming together of Cl⁻, H₃O⁺ and H₂O₂ from a dilute bath, whose free energy is +42 kJ/mol by ωB97M-V at 1 mol/L, from three waters round each.", "cluster": {"centre": "Ge2", "centre's_charge": 0.15, "centre's_neighbours": [{"atoms": "Ge2–Ge3", "group": "GeH₃, which leaves", "length_ang": 2.437, "bond_order": 0.99, "charge": 0.28}, {"atoms": "Ge2–Ge1", "group": "GeH₃", "length_ang": 2.437, "bond_order": 0.99, "charge": 0.28, "angle_from_the_leaving_atom": 111}, {"atoms": "Ge2–H7", "group": "H", "length_ang": 1.546, "bond_order": 0.97, "charge": -0.08, "angle_from_the_leaving_atom": 110}, {"atoms": "Ge2–H8", "group": "H", "length_ang": 1.546, "bond_order": 0.97, "charge": -0.08, "angle_from_the_leaving_atom": 110}], "highest_filled_eV": -9.348, "lowest_empty_eV": 1.337}, "etchant_with_its_waters": {"molecules": "H₂O₂ + Cl⁻ + H₃O⁺ + 2 H₂O", "highest_filled_eV": -9.955}}, "mechanism": "oxidation in one step", "lowest_path_found": [{"point": "the reactants' complex", "molecules": "Ge₃H₈ + H₂O₂ + Cl⁻ + H₃O⁺ + 2 H₂O", "free_energy_at_25_C_kJ_per_mol": {"ωB97M-V": 28.0, "PBE0-D3(BJ)": 25.2, "r²SCAN-D4": 29.4, "LC-ωPBE-D3(BJ)": 24.8, "ωB97M-V in C-PCM": 50.6}, "energy_without_thermal_terms_by_ωB97M-V_kJ_per_mol": -23.5, "centre": "Ge2", "centre's_charge": 0.14, "centre's_neighbours": [{"atoms": "Ge2–Ge3", "group": "GeH₃, which leaves", "length_ang": 2.437, "bond_order": 1.0, "charge": 0.27}, {"atoms": "Ge2–Ge1", "group": "GeH₃", "length_ang": 2.436, "bond_order": 0.99, "charge": 0.27, "angle_from_the_leaving_atom": 111}, {"atoms": "Ge2–H13", "group": "H", "length_ang": 1.55, "bond_order": 0.95, "charge": -0.09, "angle_from_the_leaving_atom": 109}, {"atoms": "Ge2–H14", "group": "H", "length_ang": 1.545, "bond_order": 0.97, "charge": -0.07, "angle_from_the_leaving_atom": 110}], "imaginary_modes_counted_as_real_per_cm": ["38i"]}, {"point": "saddle 1", "what": "Between the two ends of its descents, Ge2–O5 forms, Ge3–O5 forms, Ge2–Ge3 breaks, O4–O5 breaks and H18 moves from O8 to O4.", "unstable_mode_per_cm": "588i", "that_mode_mostly_changes": ["O4–O5", "Ge2–O5", "Ge3–O5"], "free_energy_at_25_C_kJ_per_mol": {"ωB97M-V": 155.0, "PBE0-D3(BJ)": 137.6, "r²SCAN-D4": 102.6, "LC-ωPBE-D3(BJ)": 182.1, "ωB97M-V in C-PCM": 161.4}, "energy_without_thermal_terms_by_ωB97M-V_kJ_per_mol": 103.3, "centre": "Ge2", "centre's_charge": 0.19, "centre's_neighbours": [{"atoms": "Ge2–Ge3", "group": "GeH₃(O), which leaves", "length_ang": 2.577, "bond_order": 0.74, "charge": 0.39}, {"atoms": "Ge2–Ge1", "group": "GeH₃", "length_ang": 2.433, "bond_order": 0.98, "charge": 0.3, "angle_from_the_leaving_atom": 134}, {"atoms": "Ge2–O5", "group": "OH(Ge)(O)", "length_ang": 2.623, "bond_order": 0.18, "charge": -0.38, "hydrogen_bonds_accepted": 0, "angle_from_the_leaving_atom": 55}, {"atoms": "Ge2–H13", "group": "H", "length_ang": 1.548, "bond_order": 0.94, "charge": -0.08, "angle_from_the_leaving_atom": 98}, {"atoms": "Ge2–H14", "group": "H", "length_ang": 1.548, "bond_order": 0.95, "charge": -0.07, "angle_from_the_leaving_atom": 93}], "other_changing_bonds": [{"atoms": "Ge3–O5", "length_ang": 2.389, "bond_order": 0.22}, {"atoms": "O4–O5", "length_ang": 1.718, "bond_order": 0.69}, {"atoms": "O4–H18", "length_ang": 1.033, "bond_order": 0.64}, {"atoms": "O8–H18", "length_ang": 1.534, "bond_order": 0.19}]}, {"point": "the products' complex", "molecules": "Ge₃H₈O + Cl⁻ + H₃O⁺ + 3 H₂O", "free_energy_at_25_C_kJ_per_mol": {"ωB97M-V": -335.8, "PBE0-D3(BJ)": -323.5, "r²SCAN-D4": -330.0, "LC-ωPBE-D3(BJ)": -336.5, "ωB97M-V in C-PCM": -319.7}, "energy_without_thermal_terms_by_ωB97M-V_kJ_per_mol": -390.4, "centre": "Ge2", "centre's_charge": 0.67, "centre's_neighbours": [{"atoms": "Ge2–Ge3", "group": "GeH₃(O), which leaves", "length_ang": 3.253, "bond_order": 0, "charge": 0.81}, {"atoms": "Ge2–Ge1", "group": "GeH₃", "length_ang": 2.435, "bond_order": 0.97, "charge": 0.27}, {"atoms": "Ge2–O5", "group": "O(Ge)", "length_ang": 1.854, "bond_order": 0.68, "charge": -0.87, "hydrogen_bonds_accepted": 2}, {"atoms": "Ge2–H13", "group": "H", "length_ang": 1.537, "bond_order": 0.95, "charge": -0.08}, {"atoms": "Ge2–H14", "group": "H", "length_ang": 1.542, "bond_order": 0.94, "charge": -0.08}]}], "barrier": {"at_25_C_kJ_per_mol": {"ωB97M-V": 155.0, "PBE0-D3(BJ)": 137.6, "r²SCAN-D4": 102.6, "LC-ωPBE-D3(BJ)": 182.1, "ωB97M-V in C-PCM": 161.4}, "range_over_the_methods_kJ_per_mol": 79.5, "that_range_as_percent_of_ωB97M-V's_barrier": 51, "by_ωB97M-V_it_runs": "from the separate reactants to saddle 1", "its_parts_by_ωB97M-V_kJ_per_mol": {"energy_in_a_vacuum": 94.2, "the_continuum": 9.1, "zero_point_energy": -1.0, "thermal_enthalpy": 1.6, "minus_T_times_entropy": 51.2}, "the_same_rise_by_the_structures'_B3LYP-D4_kJ_per_mol": 130.5}, "rates": [{"celsius": 25, "barrier_by_ωB97M-V_kJ_per_mol": 155.0, "log10_of_the_rate_per_second_with_1_mol_per_L_of_etchant_with_its_parts_together": {"ωB97M-V": -14.4, "PBE0-D3(BJ)": -11.3, "r²SCAN-D4": -5.2, "LC-ωPBE-D3(BJ)": -19.1, "ωB97M-V in C-PCM": -15.5}}, {"celsius": 80, "barrier_by_ωB97M-V_kJ_per_mol": 164.7, "log10_of_the_rate_per_second_with_1_mol_per_L_of_etchant_with_its_parts_together": {"ωB97M-V": -11.5, "PBE0-D3(BJ)": -8.9, "r²SCAN-D4": -3.7, "LC-ωPBE-D3(BJ)": -15.5, "ωB97M-V in C-PCM": -12.4}}], "net_reaction": {"about": "That bond's reaction with the neutral reagent, between separate molecules in the continuum with no explicit water, each at 1 mol/L but for water, which is pure. The path's own products may differ from these, as by taking up water. Against eight measured equilibria, ωB97M-V's net reactions are 28 kJ/mol (109%) too favourable for the four in which HF replaces a borate's OH, and 6 (47%) off on average for the rest.", "smiles": "OO + [GeH3][GeH2][GeH3] >> O + [GeH3][O][GeH2][GeH3]", "free_energy_at_25_C_kJ_per_mol": {"ωB97M-V": -341.5, "PBE0-D3(BJ)": -325.2, "r²SCAN-D4": -334.5, "LC-ωPBE-D3(BJ)": -339.6, "CCSD(T)": -347.4, "ωB97M-V in C-PCM": -335.0}, "energy_without_thermal_terms_by_ωB97M-V_kJ_per_mol": -354.6}, "starts_in_the_search": 8137, "series": ["Ge–GeH₃, with H or GeH₃ on the centre, in which what changes is the number of GeH₃ groups on the centre", "Ge(GeH₃)–GeH₃, with H or OH on the centre, in which what changes is the number of OH groups on the centre", "Ge(GeH₃)–GeH₃, with H or F on the centre, in which what changes is the number of F groups on the centre", "MH₂ with two M′H₃ groups, one of which leaves, in which what changes is the elements M and M′", "GeH₂(GeH₃)–GeH₃ with each etchant"], "structures_ang": {"the separate cluster": ["Ge 0.078 -1.775 1.013", "Ge -0.942 0.286 0.205", "Ge 0.616 1.564 -1.163", "H 1.325 -1.458 1.865", "H -0.905 -2.591 1.881", "H 0.518 -2.656 -0.175", "H -2.202 -0.053 -0.624", "H -1.400 1.145 1.406", "H -0.028 2.865 -1.689", "H 1.074 0.728 -2.376", "H 1.867 1.945 -0.344"], "the reactants' complex": ["Ge 1.034 -2.335 -1.341", "Ge -1.002 -1.017 -1.572", "Ge -0.636 0.931 -2.990", "O -1.834 2.356 0.363", "O -0.603 2.890 0.878", "Cl -0.631 2.022 3.796", "O 1.148 0.016 2.492", "O 1.577 1.276 0.332", "O -0.218 -2.136 2.160", "H 2.161 -1.477 -0.731", "H 1.502 -2.835 -2.723", "H 0.815 -3.562 -0.430", "H -1.471 -0.549 -0.171", "H -2.138 -1.888 -2.155", "H -0.250 0.480 -4.414", "H -1.904 1.806 -3.085", "H 0.511 1.796 -2.432", "H -1.599 1.436 0.131", "H 0.612 -0.845 2.336", "H 0.315 -2.843 1.761", "H 0.544 0.665 2.987", "H 1.351 0.459 1.575", "H 1.477 0.754 -0.479", "H 0.806 1.892 0.351", "H -0.917 -1.960 1.507", "H -0.650 2.668 1.854"], "saddle 1": ["Ge -0.083 -2.069 2.110", "Ge 0.126 0.279 2.714", "Ge 0.936 2.374 1.451", "O 1.497 -0.279 -1.286", "O 0.924 0.330 0.215", "Cl -1.983 -0.426 -3.405", "O -1.625 0.379 -0.400", "O -0.001 -2.283 -1.842", "O 0.515 1.396 -2.961", "H -1.194 -2.257 1.059", "H -0.448 -2.893 3.363", "H 1.249 -2.584 1.537", "H -1.222 0.845 3.221", "H 1.188 0.433 3.831", "H 0.630 3.259 2.696", "H 0.138 2.947 0.272", "H 2.452 2.387 1.210", "H 0.911 -1.115 -1.447", "H -0.068 0.340 -0.052", "H -0.460 -2.604 -1.049", "H -2.040 -0.324 0.126", "H -1.798 0.127 -1.339", "H -0.318 0.916 -3.194", "H -0.696 -1.820 -2.372", "H 1.146 0.434 -1.944", "H 0.223 2.206 -2.513"], "the products' complex": ["Ge -0.299 -0.996 3.042", "Ge 1.347 -0.080 1.499", "Ge 0.385 2.931 0.733", "O -1.191 -2.307 -0.622", "O 0.439 1.121 0.417", "Cl -1.933 1.145 -3.209", "O -1.766 0.146 -0.418", "O 0.996 -2.102 -2.166", "O 1.061 0.627 -2.284", "H -1.014 -2.208 2.416", "H -1.335 0.096 3.366", "H 0.397 -1.443 4.342", "H 1.951 -1.082 0.501", "H 2.448 0.762 2.173", "H 0.060 3.113 2.223", "H -0.728 3.428 -0.196", "H 1.773 3.475 0.365", "H -0.367 -2.308 -1.187", "H -0.900 0.575 -0.055", "H 0.853 -2.438 -3.064", "H -1.880 0.493 -1.367", "H -1.563 -0.876 -0.491", "H 0.183 0.835 -2.677", "H 1.055 -1.114 -2.263", "H -0.913 -2.628 0.252", "H 0.939 0.833 -1.331"]}, "run_times": ["search by a learned potential (OrbMol-v2) plus a model of solvation (26 atoms): 779 s on 32 vCPUs (AMD EPYC).", "convergence of saddles, with the descents to their ends, by B3LYP-D4 in C-PCM water, in PySCF (26 atoms): 1,271 s on 8 vCPUs (AMD EPYC).", "relaxation of the lowest candidates by B3LYP-D4 in C-PCM water, in PySCF, 2 runs (26 atoms): 726 to 795 s each on 8 vCPUs (AMD EPYC, Intel Xeon).", "vibrations by B3LYP-D4 in C-PCM water, in PySCF, 3 runs (26 atoms): 527 to 666 s each on 32 vCPUs (AMD EPYC, Intel Xeon).", "search by a learned potential (OrbMol-v2) plus a model of solvation, 3 runs (11 to 15 atoms): 83 to 351 s each on 16 vCPUs (AMD EPYC).", "relaxation of the lowest candidates by B3LYP-D4 in C-PCM water, in PySCF, 5 runs (3 to 15 atoms): 17 to 183 s each on 4 vCPUs (AMD EPYC, Intel Xeon).", "vibrations by B3LYP-D4 in C-PCM water, in PySCF, 4 runs (3 to 15 atoms): 7 to 344 s each on 4 vCPUs (AMD EPYC).", "search by a learned potential (OrbMol-v2) plus a model of solvation, 2 runs (3 to 4 atoms): 10 to 60 s each on 4 vCPUs (AMD EPYC).", "vibrations by B3LYP-D4 in C-PCM water, in PySCF (12 atoms): 108 s on 16 vCPUs (Intel Xeon).", "def2-TZVPD single points in PySCF, in four functionals in SMD water, and in ωB97M-V also in C-PCM and a vacuum, 8 runs (3 to 26 atoms): 18 to 1,310 s each on 4 vCPUs (AMD EPYC)."]}